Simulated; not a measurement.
{"defect": "a vacancy of O", "place": "4.6 Å into the amorphous HfO₂ from interface 3, the second interface of SiO₂ with HfO₂", "stack": "HfO₂/SiO₂ on Si(001) (model 2)", "series": ["the O vacancy in a stack of HfO₂/SiO₂ on Si(001) (model 2), by its depth at interface 3, the second interface of SiO₂ with HfO₂"], "model": "The clean cell has 289 atoms and is 10.9 × 10.9 Å in the plane. It repeats 16 Å of Si, 6 Å of amorphous SiO₂, 11 Å of amorphous HfO₂ and 6 Å of amorphous SiO₂, with no vacuum. The cell is a periodic stack of 16 Å of Si(001), at its own r²SCAN lattice in the plane, and 11 Å of amorphous HfO₂, of about 9.3 g/cm³, with 6 Å of amorphous SiO₂ between them on each side. The channel's two faces have 24 Si–O and 4 Si–H bonds, and 2 Si–Si between their own atoms. The film has just enough oxygen to close every shell. The learned potentials NEP89 and PET-MAD melted the film and cooled it over about 160 ps, with restraints that kept the faces' chosen bonds, the layers and a small dipole, and kept it from crystallising. It was chosen from several such quenches for a clean gap and a weak field in the channel, in r²SCAN. r²SCAN made and undid 48 defects in it, to let it settle, and relaxed its atoms and its period. A real interface has many local structures, and this is only one model. The disorder of so small a cell leaves a built-in field of about 0.6 V/nm in the film, in HSE06, which shifts its levels with depth.", "method": "Plane-wave PAW DFT in our DFT code, with waves that fade out about a cutoff of 510 eV and end at 561, the one k-point (¼, ¼, ¼) and 0.01 eV of Gaussian smearing. The meta-GGA r²SCAN and the screened hybrid HSE06 each relaxed all the atoms, at a fixed lattice. The learned potential PET-MAD, which knows no charge, relaxed 58 starts near this site and proposed 11 forms. Rough neutral single points, and then the relaxed states' orbitals, suggested which charges could be stable with the Fermi level between about -1.6 and 2.5 eV on HSE06's scale below. No charge past ±4 was tried, nor past ±2 in a cell that differs from the clean one only by an O atom or an added H. r²SCAN relaxed the likeliest forms, and some that were built by rule, with the charge +2, +1 or 0. In each charge that it held, it also relaxed any new form among the lowest two that another learned potential found from those forms and 32 or more distortions. That search had two rounds, whose starts and forms are counted together, repeats included. The second had more and other distortions, and handed up to twice as many forms to r²SCAN. In the end, in the model of the images, one Gaussian and its dipole were replaced, unless that gave a lower energy, by three Gaussian charges of either sign, at the defect's centre and 4 Å above and below it, which add up to its own and are fitted to the far atoms' potential. The forms were then ranked again. HSE06 relaxed the lowest of them and further starts, with the charge +2, +1 or 0. Each charge's lowest state was then solved again, in every functional, with a free spin and a search for lower electronic states. A charge counts only if it stays at the defect. Its periodic images are removed by this study's own solution of Komsa and Pasquarello's model, with a Gaussian charge and a fitted dipole between layers of calculated permittivity, lined up at the far atoms. As a check, HSE06 relaxed each state again in a cell of twice the area, without that search. A layer's band edges are calculated apart, in the same functional on a k-mesh, and lined up by the potential at its inner atoms. They are the bulk material's, and lack a thin layer's confinement, though a monolayer's are those of the lone sheet. A crystal's have r²SCAN's shift from spin–orbit coupling, which nothing else has, and a glass's lie in the tails of its bands. No energy has vibrations or temperature.", "known_errors": "Against 10 measured levels of dangling bonds at Si and SiC under SiO₂, HSE06 was 0.58 eV off on average (28% of the gap). That failed our check, as it did no better between like cases than predicting no change. On Si its +1/0 levels were on average 0.31 eV too low (28%), and its 0/−1 levels 0.13 eV too high (12%). On SiC those of a C adatom over a second-layer C, which may not be the measured centre, were 2.01 eV too high (62%). Against 46 measured levels of main-group defects in bulk crystals, placed in the middle of such stacks' channels, HSE06 gave a value for 43, and was 0.13 eV off on average (7% of the gap). That missed our marks, but beat predicting no change between like cases. Against 24 measured levels of transition metals placed likewise, HSE06 was 0.18 eV off on average (13% of the gap). That passed our check. Against 9 measured levels in insulators, which are less surely assigned, HSE06 gave a value for 7, and was 0.54 eV off on average (8% of the insulator's calculated gap), mostly too low. That missed our marks, but beat predicting no change between like cases. Against 36 measured valence offsets at insulators, HSE06 was 0.73 eV off on average (36% of their size), mostly too low. That missed our marks, but beat predicting no change between like cases. HSE06's isotropic hyperfine couplings were a median of 22% from 9 measured ones. That missed our marks, but beat predicting no change between like cases. This stack's HSE06 barrier for holes from Si into amorphous SiO₂, as a mean over its interfaces, is 0.63 eV (14%) under the median of 4 laboratories' measurements. This stack's HSE06 barrier for holes from amorphous HfO₂ into amorphous SiO₂, as a mean over its interfaces, is 0.32 eV (32%) under the median of 2 laboratories' measurements. This stack's HSE06 barrier for electrons from the valence edge of Si into amorphous SiO₂, as a mean over its interfaces, is 0.60 eV (14%) under the median of 2 laboratories' measurements. A 4×4 k-mesh moved r²SCAN's formation energies of seven defects by up to 0.03 eV (about 1%) in a stack on Si that is 12 Å wide, and a Si vacancy's by 0.18 eV (about 5%) in one of 11 Å. The search for forms had one round unless the method says two, and it can miss a lower one, above all in a glass. After one round, a harder search put some charge over 0.1 eV lower in r²SCAN in 18 of 70 random defects, by 0.55 eV on average (19% of those formation energies) and up to 1.3. After two, a third round did so in 8 of 50 others, by 0.47 eV on average (23% of those formation energies) and up to 1.0. A state with fewer than two unpaired electrons had our DFT code's light search for lower electronic states, and its standard one lowered none of 180 such states. In 139 defects, VASP's r²SCAN levels on the same structures differed by 0.02 eV on average (0.8% of the first layer's HSE06 gap).", "notes": ["In a cell of twice the area, charge +1 relaxed to other bonds, which is part of its change there.", "No vacancy was annealed. An ionic glass can close up around an ionised one, so charge +2 may reach lower forms, which would raise its levels. In two bulk cells of amorphous IGZO, anneals gained 0.5 to 0.9 eV, though much of that may have been the glass's own ageing.", "The defect may have further levels in its own layer's wider gap, since a charge whose orbital lies in the bands of Si can't be kept on it here.", "A level within about 1 eV of an edge of amorphous HfO₂ may be that of a carrier which the glass traps by itself, beside the defect.", "At a level outside the gap of Si, one of the two charges would in time give its carrier to those bands. It stays at the defect here, since this thin cell's gap is wider or its own atoms hold it.", "In the cell of twice the area, the stack rearranged far from the defect in charge +2, so that gives no check."], "conventions": "Edges, levels and orbitals count from each functional's own valence edge of Si, where that layer comes nearest to the defect. A formation energy has the Fermi level there, and exchanges atoms with O₂ molecules. Atoms keep their numbers in the clean stack. The near atoms' places count from the defect's centre, with z across the layers. Each is at its periodic image nearest that, so a bond may cross the cell's edge. An IAO charge is an atom's charge in our DFT code's intrinsic atomic orbitals. A distortion includes any shift of whole layers against each other, which so small a cell can exaggerate.", "the_site_in_the_clean_stack_in_HSE06": {"atoms": [{"atom": "O185", "bonds_angstrom": ["Hf 2.008", "Hf 2.141", "Hf 2.277"], "bond_angles_degrees": [98.1, 120.8, 132.2], "iao_charge": -0.79}], "distances_between_its_neighbours_angstrom": [3.34, 3.73, 3.79]}, "band_edges_eV": {"HSE06": {"Si": {"valence": 0.0, "conduction": 1.13}, "amorphous HfO₂": {"valence": -3.08, "conduction": 2.47}, "amorphous SiO₂": {"valence": -3.58, "conduction": 3.89}}, "HISS": {"Si": {"valence": 0.0, "conduction": 1.41}, "amorphous HfO₂": {"valence": -3.5, "conduction": 2.86}, "amorphous SiO₂": {"valence": -4.09, "conduction": 4.45}}, "TASK": {"Si": {"valence": 0.0, "conduction": 1.0}, "amorphous HfO₂": {"valence": -2.83, "conduction": 2.48}, "amorphous SiO₂": {"valence": -3.35, "conduction": 5.15}}, "r²SCAN": {"Si": {"valence": 0.0, "conduction": 0.76}, "amorphous HfO₂": {"valence": -2.57, "conduction": 1.88}, "amorphous SiO₂": {"valence": -3.01, "conduction": 3.35}}, "G₀W₀ from HSE06, in the bulk crystal, on HSE06's scale, with no like correction to the defect's levels": {"known_error": "G₀W₀'s edges aren't shown to be better than the hybrids'. It has no vertex terms or vibrations, its gap of Si is 1.41 eV, or 26% over the 1.12 measured at room temperature, and a start from r²SCAN made seven crystals' gaps 6 to 15% narrower.", "Si": {"valence": -0.55, "conduction": 0.86}}}, "lowest held charges as the Fermi level rises through the gap of Si": {"HSE06": ["+2"], "HISS": ["+2"], "TASK": ["+2"], "r²SCAN": ["+2"]}, "charge_transition_levels": [{"charges": "+2/+1", "eV": {"HSE06": 1.36, "HISS": 1.52, "TASK": 1.58, "r²SCAN": 1.11}, "against Si": {"over the conduction edge": ["HSE06", "HISS", "TASK", "r²SCAN"]}, "in_HSE06": {"both_charges_can_be_the_lowest": false, "note": "The two charges differ in their bonds, so the distortion and any relaxation energy include that rebonding, which may have a barrier.", "from the edges of Si, eV": {"over_valence": 1.36, "under_conduction": -0.23}, "from the edges of amorphous HfO₂, eV": {"over_valence": 4.44, "under_conduction": 1.12}, "from the edges of amorphous SiO₂, eV": {"over_valence": 4.94, "under_conduction": 2.53}}}, {"charges": "+2/0", "eV": {"HSE06": 1.32, "HISS": 1.52, "TASK": 1.3, "r²SCAN": 1.04}, "against Si": {"over the conduction edge": ["HSE06", "HISS", "TASK", "r²SCAN"]}, "in_HSE06": {"both_charges_can_be_the_lowest": true, "note": "The two charges differ in their bonds, so the distortion and any relaxation energy include that rebonding, which may have a barrier.", "from the edges of Si, eV": {"over_valence": 1.32, "under_conduction": -0.19}, "from the edges of amorphous HfO₂, eV": {"over_valence": 4.4, "under_conduction": 1.16}, "from the edges of amorphous SiO₂, eV": {"over_valence": 4.9, "under_conduction": 2.57}}}, {"charges": "+1/0", "eV": {"HSE06": 1.28, "HISS": 1.51, "TASK": 1.02, "r²SCAN": 0.97}, "against Si": {"over the conduction edge": ["HSE06", "HISS", "TASK", "r²SCAN"]}, "in_HSE06": {"both_charges_can_be_the_lowest": false, "mass_weighted_distortion_angstrom_root_u": 18.0, "note": "The two charges differ in their bonds, so the distortion and any relaxation energy include that rebonding, which may have a barrier.", "from the edges of Si, eV": {"over_valence": 1.28, "under_conduction": -0.15}, "from the edges of amorphous HfO₂, eV": {"over_valence": 4.36, "under_conduction": 1.2}, "from the edges of amorphous SiO₂, eV": {"over_valence": 4.86, "under_conduction": 2.61}, "eV in a cell of twice the area": 1.18}}], "U = E(q+1) + E(q−1) − 2E(q), in eV, by q": {"+1": {"HSE06": -0.08, "HISS": -0.01, "TASK": -0.56, "r²SCAN": -0.14}}, "charge_states": [{"charge": "+2", "formation_energy_eV": {"HSE06": 4.13, "HISS": 4.09, "r²SCAN": 4.95}, "in_HSE06": {"net_spin_moment_mu_B": 0, "atoms": [{"atom": "Hf142", "bonds_angstrom": {"O147": 2.014, "O288": 2.109, "O135": 2.113, "O208": 2.12, "O138": 2.132, "O206": 2.178}, "iao_charge": 1.59, "iao_charge_in_the_clean_stack": 1.59}, {"atom": "Hf158", "bonds_angstrom": {"O263": 2.015, "O234": 2.028, "O129": 2.029, "O202": 2.081, "O207": 2.091, "O274": 2.317}, "iao_charge": 1.57, "iao_charge_in_the_clean_stack": 1.55}, {"atom": "Hf284", "bonds_angstrom": {"O202": 1.981, "O139": 2.024, "O140": 2.089, "O206": 2.103, "O163": 2.131, "O191": 2.196}, "iao_charge": 1.55, "iao_charge_in_the_clean_stack": 1.56}, {"atom": "Hf125", "bonds_angstrom": {"O171": 1.984, "O156": 1.994, "O192": 2.046, "O137": 2.14, "O143": 2.182, "O186": 2.233}, "iao_charge": 1.55, "iao_charge_in_the_clean_stack": 1.54}, {"atom": "O174", "bonds_angstrom": {"Si273": 1.639, "Hf269": 2.025}, "bond_angles_degrees": [143.4], "iao_charge": -0.87, "iao_charge_in_the_clean_stack": -0.91}, {"atom": "Hf134", "bonds_angstrom": {"O285": 1.901, "O208": 2.044, "O129": 2.059, "O227": 2.087, "O168": 2.116}, "iao_charge": 1.59, "iao_charge_in_the_clean_stack": 1.64}, {"atom": "O206", "bonds_angstrom": {"Hf228": 2.055, "Hf284": 2.103, "Hf142": 2.178}, "bond_angles_degrees": [98.9, 105.9, 133.6], "iao_charge": -0.81, "iao_charge_in_the_clean_stack": -0.79}, {"atom": "O147", "bonds_angstrom": {"Hf225": 1.94, "Hf142": 2.014}, "bond_angles_degrees": [143.8], "iao_charge": -0.76, "iao_charge_in_the_clean_stack": -0.77}], "distances_across_the_defect_angstrom": {"Hf158–Hf284": 3.81, "Hf142–Hf284": 3.94, "Hf142–Hf158": 4.26}, "new_bonds_angstrom": {"Hf142–O206": 2.18, "Hf150–O289": 2.56, "O242–Hf250": 2.41}, "broken_bonds_angstrom": {"Hf125–O174": 2.84, "Hf134–O206": 3.07, "O147–Hf269": 3.65, "Hf150–O207": 3.29, "O186–Hf237": 3.06, "Hf190–O242": 3.63}, "largest_move_of_a_host_atom_angstrom": {"within 5 Å": 1.28, "beyond": 0.66}, "included_correction_for_periodic_images_eV": -0.5, "near_atoms_angstrom": {"O206": [1.54, -0.33, 0.8], "O147": [-0.3, 0.34, -1.81], "Hf142": [1.65, 0.21, -1.31], "O202": [-1.1, 0.16, 1.99], "Hf284": [0.14, -1.38, 1.96], "O140": [-0.16, -2.52, 0.24], "O129": [0.71, 2.4, 0.88], "Hf158": [-1.27, 2.07, 1.18], "O138": [1.46, -1.68, -2.27], "O274": [-1.15, 3.06, -0.91], "O208": [2.92, 1.72, -0.53], "Hf225": [-1.54, 0.23, -3.3], "O288": [3.46, -0.79, -0.9], "O234": [-3.12, 1.9, 0.38], "Hf197": [0.11, -3.31, -1.66], "Hf228": [3.2, -1.5, 1.16], "Hf134": [2.71, 2.45, 1.37], "O191": [1.77, -2.86, 2.02], "O184": [-1.8, -2.89, -2.02], "O135": [2.21, 1.32, -3.02], "O139": [-1.05, -2.8, 2.77], "O163": [1.33, -1.09, 3.71], "O263": [-2.1, 2.27, 3.0], "O207": [-1.34, 4.15, 1.38], "O156": [1.67, 3.97, -1.92], "O171": [2.03, -4.14, -1.84], "O285": [2.59, 4.22, 0.66], "Hf269": [1.24, 1.71, -4.83], "O168": [2.93, 3.18, 3.35], "O227": [4.76, 2.62, 1.71], "O174": [1.35, 3.74, -4.88], "O137": [4.3, 4.45, -1.72], "Hf125": [2.76, 5.28, -2.95], "O186": [3.88, 3.67, -4.02], "O143": [4.43, -4.2, -3.03], "O192": [2.18, -4.73, -4.71], "Si273": [1.87, 5.0, -5.78]}}, "higher_forms_without_the_electronic_search": {"r²SCAN": [{"eV_higher": 0.28, "net_spin_moment_mu_B": 0, "new_bonds_angstrom": {"O129–Hf142": 2.27, "Hf150–O289": 2.36, "Hf161–O186": 2.28, "O173–Hf231": 2.47}, "broken_bonds_angstrom": {"O147–Hf269": 3.32, "Hf148–O278": 2.86, "Hf150–O207": 3.51, "O156–Hf161": 2.86, "Hf172–O207": 3.17, "O186–Hf237": 2.9}}, {"eV_higher": 0.76, "net_spin_moment_mu_B": 0, "new_bonds_angstrom": {"O129–Hf142": 2.14, "Hf142–O156": 2.07, "Hf142–O274": 2.28, "Hf150–O289": 2.5, "Hf161–O186": 2.27, "O173–Hf231": 2.42}, "broken_bonds_angstrom": {"O138–Hf142": 3.8, "Hf142–O288": 4.09, "O147–Hf269": 3.24, "Hf148–O278": 3.12, "Hf150–O207": 3.29, "O156–Hf161": 3.13, "Hf172–O207": 3.17}}]}}, {"charge": "+1", "formation_energy_eV": {"HSE06": 5.48, "HISS": 5.62, "r²SCAN": 6.06}, "in_HSE06": {"net_spin_moment_mu_B": 1, "atoms": [{"atom": "Hf142", "bonds_angstrom": {"O135": 2.047, "O138": 2.059, "O288": 2.146, "O147": 2.146, "O208": 2.159}, "iao_charge": 1.28, "iao_charge_in_the_clean_stack": 1.59}, {"atom": "Hf158", "bonds_angstrom": {"O129": 1.997, "O234": 2.015, "O263": 2.034, "O207": 2.061, "O202": 2.073, "O274": 2.399}, "iao_charge": 1.51, "iao_charge_in_the_clean_stack": 1.55}, {"atom": "Hf284", "bonds_angstrom": {"O202": 1.964, "O139": 2.06, "O206": 2.106, "O163": 2.117, "O140": 2.153, "O191": 2.177}, "iao_charge": 1.52, "iao_charge_in_the_clean_stack": 1.56}, {"atom": "Hf150", "bonds_angstrom": {"O274": 1.941, "O234": 2.014, "O224": 2.03, "O154": 2.137, "O265": 2.171, "O289": 2.533}, "iao_charge": 1.57, "iao_charge_in_the_clean_stack": 1.61}, {"atom": "O207", "bonds_angstrom": {"Hf213": 2.034, "Hf158": 2.061, "Hf267": 2.313}, "bond_angles_degrees": [90.4, 100.6, 152.7], "iao_charge": -0.79, "iao_charge_in_the_clean_stack": -0.84}, {"atom": "O156", "bonds_angstrom": {"Hf125": 1.936, "Hf267": 2.003}, "bond_angles_degrees": [141.4], "iao_charge": -0.74, "iao_charge_in_the_clean_stack": -0.77}, {"atom": "Hf161", "bonds_angstrom": {"O137": 2.014, "O208": 2.029, "O289": 2.093, "O164": 2.105, "O135": 2.107, "O186": 2.28}, "iao_charge": 1.55, "iao_charge_in_the_clean_stack": 1.58}], "distances_across_the_defect_angstrom": {"Hf158–Hf284": 3.71, "Hf142–Hf284": 4.26, "Hf142–Hf158": 4.4}, "new_bonds_angstrom": {"Hf150–O289": 2.53, "O173–Hf231": 2.61}, "broken_bonds_angstrom": {"Hf150–O207": 3.23, "O156–Hf161": 2.96}, "largest_move_of_a_host_atom_angstrom": {"within 5 Å": 0.53, "beyond": 0.62}, "hirshfeld_spins": {"Hf142": 0.58, "Hf158": 0.1}, "hyperfine_couplings_MHz": [{"atom": "Hf142", "isotope": "Hf-177", "isotropic": 611.4, "principal_values": [599.6, 604.3, 630.2]}, {"atom": "O135", "isotope": "O-17", "isotropic": -18.4, "principal_values": [-25.1, -15.1, -15.0]}, {"atom": "O129", "isotope": "O-17", "isotropic": -18.5, "principal_values": [-24.3, -15.6, -15.6]}, {"atom": "Hf158", "isotope": "Hf-177", "isotropic": 18.7, "principal_values": [16.6, 17.4, 22.2]}], "localised_orbitals": [{"eV": 0.26, "spin": "up", "filling": 1.0, "share_on_the_near_atoms": 0.89, "largest_shares": {"Hf142": 0.51}}, {"eV": 2.13, "spin": "down", "filling": 0.0, "share_on_the_near_atoms": 0.67, "largest_shares": {"Hf142": 0.23, "Hf158": 0.09, "O140": 0.05, "O147": 0.05}}], "included_correction_for_periodic_images_eV": -0.12, "near_atoms_angstrom": {"Hf142": [1.65, 0.26, -1.65], "O140": [-0.05, -2.37, 0.22], "O202": [-1.05, 0.08, 2.16], "Hf284": [0.31, -1.33, 2.07], "O206": [1.95, -0.11, 1.56], "Hf158": [-1.26, 1.91, 1.2], "O129": [0.68, 2.32, 0.95], "O147": [0.11, 0.45, -3.13], "O138": [1.46, -1.68, -2.32], "O274": [-1.15, 2.99, -0.94], "O208": [2.91, 1.64, -0.56], "O288": [3.22, -0.89, -0.75], "O234": [-3.09, 1.8, 0.37], "Hf197": [0.06, -3.2, -1.73], "Hf134": [2.63, 2.14, 1.41], "Hf228": [3.26, -1.63, 1.25], "O191": [1.79, -2.93, 2.1], "O184": [-1.87, -2.91, -2.06], "O139": [-1.0, -2.76, 2.77], "O135": [2.39, 1.53, -3.07], "Hf267": [0.44, 4.17, -0.09], "O263": [-2.11, 2.18, 3.03], "O163": [1.22, -1.31, 3.98], "O207": [-1.34, 3.97, 1.37], "O154": [-3.11, 1.62, -2.78], "Hf150": [-3.07, 3.06, -1.2], "O156": [1.51, 4.05, -1.79], "Hf161": [3.99, 2.46, -2.07], "O289": [-5.24, 1.77, -0.99], "Hf213": [-2.21, 4.17, 3.2], "O224": [-3.84, 4.74, -0.38], "O137": [4.17, 4.42, -1.62], "O164": [5.2, 1.41, -3.44], "O265": [-4.1, 3.98, -2.87], "Hf125": [2.62, 5.13, -2.95], "O186": [4.02, 3.71, -3.97]}}, "change of HSE06's formation energy in a cell of twice the area, eV": 0.09, "higher_forms_without_the_electronic_search": {"HSE06": [{"eV_higher": 0.09, "net_spin_moment_mu_B": 1, "new_bonds_angstrom": {"Hf142–O206": 2.26, "Hf150–O289": 2.48, "O242–Hf250": 2.25}, "broken_bonds_angstrom": {"Hf125–O174": 2.89, "Hf134–O206": 3.0, "O147–Hf269": 3.82, "Hf150–O207": 3.31, "O186–Hf237": 3.04, "Hf190–O242": 3.59, "O192–Hf250": 3.03, "O210–Hf225": 3.04}}], "r²SCAN": [{"eV_higher": 0.06, "net_spin_moment_mu_B": 1, "new_bonds_angstrom": {"Hf142–O206": 2.26, "Hf150–O289": 2.49, "Hf161–O186": 2.22, "O242–Hf250": 2.26}, "broken_bonds_angstrom": {"Hf125–O174": 2.84, "Hf134–O206": 2.98, "O147–Hf269": 3.84, "Hf150–O207": 3.28, "O186–Hf237": 3.0, "Hf190–O242": 3.6, "O192–Hf250": 2.98, "O210–Hf225": 3.05}}, {"eV_higher": 0.27, "net_spin_moment_mu_B": 1, "new_bonds_angstrom": {"O129–Hf142": 2.11, "Hf150–O289": 2.4, "Hf161–O186": 2.3, "O171–Hf250": 2.46}, "broken_bonds_angstrom": {"O138–Hf250": 3.07, "Hf150–O207": 3.22, "O156–Hf161": 2.96, "Hf158–O274": 3.07, "Hf172–O207": 3.14, "O186–Hf237": 2.92}}]}}, {"charge": "0", "formation_energy_eV": {"HSE06": 6.76, "HISS": 7.13, "r²SCAN": 7.02}, "in_HSE06": {"net_spin_moment_mu_B": 0, "atoms": [{"atom": "Hf142", "bonds_angstrom": {"O147": 2.091, "O138": 2.106, "O288": 2.121, "O208": 2.127, "O135": 2.146}, "iao_charge": 1.27, "iao_charge_in_the_clean_stack": 1.59}, {"atom": "Hf158", "bonds_angstrom": {"O129": 1.981, "O202": 2.075, "O263": 2.103, "O234": 2.144, "O274": 2.322, "O207": 2.353}, "iao_charge": 1.3, "iao_charge_in_the_clean_stack": 1.55}, {"atom": "Hf284", "bonds_angstrom": {"O202": 1.959, "O139": 2.1, "O140": 2.124, "O206": 2.186, "O191": 2.206, "O163": 2.258}, "iao_charge": 1.36, "iao_charge_in_the_clean_stack": 1.56}], "distances_across_the_defect_angstrom": {"Hf158–Hf284": 3.4, "Hf142–Hf284": 3.79, "Hf142–Hf158": 3.8}, "largest_move_of_a_host_atom_angstrom": {"within 5 Å": 0.08, "beyond": 0.04}, "localised_orbitals": [{"eV": 0.34, "spin": "both", "filling": 1.0, "share_on_the_near_atoms": 0.9, "largest_shares": {"Hf142": 0.3, "Hf158": 0.21, "Hf284": 0.12, "O140": 0.05}}], "included_correction_for_periodic_images_eV": 0.0, "near_atoms_angstrom": {"Hf142": [1.37, 0.18, -1.49], "Hf158": [-1.11, 1.62, 1.01], "Hf284": [0.32, -1.36, 1.81], "O202": [-1.1, -0.07, 2.21], "O140": [0.04, -2.59, 0.11], "O206": [2.1, -0.09, 1.75], "O129": [0.63, 2.49, 1.38], "O274": [-0.74, 2.69, -1.02], "O208": [2.47, 1.65, -0.41], "O147": [0.01, 0.44, -3.06], "O288": [3.02, -0.88, -0.7], "O138": [1.4, -1.73, -2.37], "O234": [-3.09, 1.9, 0.23], "Hf134": [2.58, 2.01, 1.62], "Hf197": [0.1, -3.34, -1.81], "O184": [-1.78, -2.77, -2.09], "Hf228": [3.34, -1.63, 1.28], "O139": [-0.93, -2.85, 2.6], "O135": [2.31, 1.44, -2.95], "O191": [1.84, -2.94, 2.03], "O263": [-2.0, 2.11, 2.85], "O163": [1.15, -1.38, 3.91], "O207": [-1.5, 3.94, 0.96]}}, "change of HSE06's formation energy in a cell of twice the area, eV": 0.0, "higher_forms_without_the_electronic_search": {"r²SCAN": [{"eV_higher": 0.35, "net_spin_moment_mu_B": 0, "new_bonds_angstrom": {"O129–Hf142": 2.37, "Hf142–O206": 2.42, "Hf150–O289": 2.46, "Hf161–O186": 2.29, "O171–Hf250": 2.4}, "broken_bonds_angstrom": {"Hf125–O174": 2.91, "O138–Hf250": 3.39, "Hf142–O288": 3.06, "Hf150–O207": 3.24, "O156–Hf161": 2.89, "Hf172–O207": 3.03, "O186–Hf237": 2.99}}, {"eV_higher": 0.38, "net_spin_moment_mu_B": 0, "new_bonds_angstrom": {"Hf150–O289": 2.34, "Hf161–O186": 2.29}, "broken_bonds_angstrom": {"Hf150–O207": 3.33, "O156–Hf161": 3.11, "Hf172–O207": 2.96, "O186–Hf237": 2.96}}]}}], "to_add_to_HSE06's_formation_energies_eV": {"with O from amorphous HfO₂ that is in equilibrium with the element Hf": -5.2, "with O from amorphous SiO₂ that is in equilibrium with the element Si": -4.29}, "agreement_of_the_functionals": {"formation_energies_of_one_sign": "3 of 3"}, "run_times": ["r²SCAN relaxation in our DFT code (289 atoms): 183 s on 16 vCPUs (AMD EPYC).", "search of the defect's forms with the learned potential PET-MAD, 2 runs (288 atoms): 222 to 562 s each on 16 vCPUs (AMD EPYC).", "r²SCAN single point with a search for lower states in our DFT code (289 atoms): 187 s on 32 vCPUs (AMD EPYC).", "r²SCAN rough single points on the proposed forms in our DFT code, 3 runs (288 atoms): 333 to 529 s each on 16 vCPUs (AMD EPYC 9755, Intel Xeon Platinum 8259CL).", "r²SCAN relaxation in our DFT code, 27 runs (288 to 289 atoms): 15 to 42 s each on one H100.", "relaxations with a learned potential, and not DFT, 6 runs (288 atoms): 8 to 18 s each on one shared H100.", "r²SCAN single point with a search for lower states in our DFT code, 3 runs (288 atoms): 19 to 32 s each on one H100.", "HSE06 relaxation in our DFT code (289 atoms): 627 s on 32 vCPUs (AMD EPYC).", "HSE06 single point with a search for lower states in our DFT code (289 atoms): 73 s on one H200.", "HSE06 relaxation in our DFT code, 7 runs (288 to 577 atoms): 28 to 206 s each on one H100.", "HSE06 single point with a search for lower states in our DFT code, 4 runs (288 atoms): 70 to 215 s each on one H100.", "HISS single point with a search for lower states in our DFT code, 3 runs (288 atoms): 86 to 101 s each on one H100.", "HISS single point with a search for lower states in our DFT code (289 atoms): 122 s on one H200.", "TASK single point with a search for lower states in our DFT code, 3 runs (288 atoms): 20 to 35 s each on one H100.", "TASK single point with a search for lower states in our DFT code (289 atoms): 224 s on 32 vCPUs (AMD EPYC).", "HSE06 relaxation in our DFT code (578 atoms): 91 s on one H200."]}